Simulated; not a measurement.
{"step": "CH3C* → CH3* + C*", "face": "CsCl-type RuSi(110)", "about": "Part of a network of reactions for the thermal atomic layer deposition of RuSi on itself. The slab was cut from the crystal at rev-vdW-DF2's lattice (a = 2.931 Å), and is 6.3 Å thick, with its lowest 50% of atoms held and Ru and Si outermost. In rev-vdW-DF2 it had the lowest surface energy of 8 endings of 5 low-index faces that aren't polar, each in its smallest cell, at chemical potentials midway between those of the film's equilibria with its two neighbouring solids. In rev-vdW-DF2's tests of this slab with Cl, CO and an adatom, a finer k-mesh than the energies' moved an energy of adsorption by up to 0.03 eV (1.5%), a wider cell (where the site was the same) by 0.02 eV (1.1%), and more held layers by 0.04 eV (2.2%), where the percentages are of those energies' mean size. The film is taken to be this form of the crystal, though it may grow in another, or be amorphous.", "method": "Plane-wave PAW DFT in our DFT code. rev-vdW-DF2 made the structures and vibrations, from starts that learned potentials proposed, and r²SCAN+rVV10, optB88-vdW and RPBE are single points on those structures. optB88-vdW is close kin to rev-vdW-DF2, so their agreement shows little, and RPBE has no dispersion, so it binds large fragments too weakly. A star marks what is adsorbed. Each fragment is alone in its cell on a clean face, where a film that grows is crowded and rough. Energies are electronic, with no zero-point energy unless they say so. The slab is Ru32Si32, with its lowest 32 atoms held, in a cell of 0.97 nm² by 22.5 Å, with a dipole correction. Its k-mesh is 2×2 shifted for structures and 3×3 for energies, which are extrapolated from a Gaussian smearing of 0.2 eV. Each energy had a search for lower electronic states. rev-vdW-DF2's also tested for a magnet, and the other methods have spin only where it found one. Wavenumbers are with the slab held still, so by the reduced mass the stretch of a bond to one of its atoms is too low, by up to about half where that atom is much the lighter. Reactants and products are each at their lowest found, and apart, from runs that aren't among those timed here. Atoms count as bonded within 1.22 times the sum of their covalent radii plus 0.1 Å, and hollows of different stacking aren't told apart.", "search": "The learned potential PET-MAD began 18 scans and 40 guesses with the bonds half made, and refined the lowest, which it also tried at 24 other places. Another learned potential climbed from 32 copies of the lowest tops. DFT tried 3 of the lowest paths, and a lower one may exist. Moves between sites and conformers are taken to be faster than the step. One calculator jumped between all these structures, which is the likely cause of any warning on its trajectory's energy.", "known_errors": ["Against 15 barriers of small molecules on Ru, Rh, Ir and NiAl, derived from measurements (three are those of functionals that match molecular beams, one of them RPBE), the mean absolute error was 0.41 eV (46% of the mean size) in rev-vdW-DF2, 0.50 (55%) in r²SCAN+rVV10, 0.35 (39%) in optB88-vdW and 0.16 (18%) in RPBE. On average rev-vdW-DF2 put the 7 from the gas 0.56 eV (77%) too low, the 5 splittings on the surface 0.29 eV (31%) too low and the 3 recombinations 0.28 eV (22%) too high. In rev-vdW-DF2, 29 differences between them of over 0.2 eV (0.87 on average) were 58% off, and 86% had the right sign. So rev-vdW-DF2 missed our pass mark (0.2 eV and 25%, with differences under 50% off and 85% right in sign). RPBE met it. Trends between faces are barely tested. No measured case had a halogen, a precursor or a large ligand, or was on Mo or a silicide.", "A random 162 steps were searched again on PET-MAD alone, about three times as hard and from another seed. In rev-vdW-DF2 its top was over 0.1 eV lower (about 14% of a typical barrier) in 24, and that much higher in 11. Only 10 of the lower ones were converged saddles that lead to the products, and those were at most 0.5 eV lower.", "As a test of the program alone, VASP made r²SCAN+rVV10 single points on the same structures for 1099 steps of smaller fragments without spin. Its barriers differed from our DFT code's by a mean 0.004 eV (0.6% of their mean size), and by at most 0.03."], "outcome": "The top is a saddle that was converged on DFT's forces, with a negative curvature along its mode. DFT relaxations from its two sides gave the structures before and after it. Those could stop at 0.05 eV/Å, so either may be a shelf and no true minimum.", "top_above_the_reactants_eV": {"rev-vdW-DF2": 1.75, "r²SCAN+rVV10": 1.81, "optB88-vdW": 1.76, "RPBE": 1.86, "range": "0.11 eV, 6% of their mean size (0.06 eV without RPBE)"}, "reaction_energy_eV": {"rev-vdW-DF2": 0.9, "r²SCAN+rVV10": 0.83, "optB88-vdW": 0.89, "RPBE": 1.08, "range": "0.25 eV, 27% of their mean size (0.07 eV without RPBE)", "signs": "agree"}, "rates": {"about": "By transition-state theory, at kT/h over the highest in free energy of the top and the two sides, with no tunnelling, diffusion or count of equivalent paths. Where two fragments meet, a constant is per site, and is to be multiplied by both coverages. The adsorbate's atoms vibrate harmonically on a rigid slab, with imaginary modes and those under 50 cm⁻¹ raised to that, which understates the entropy of what is loosely bound.", "°C": [200, 300, 400], "forward": {"rev-vdW-DF2_zero_point_change_to_the_top_eV": -0.07, "rev-vdW-DF2_prefactor_over_the_top_at_300_°C_per_s": "6.2e+12", "log10_rate_constant_per_s": {"rev-vdW-DF2": [-5.2, -2.0, 0.2], "r²SCAN+rVV10": [-5.8, -2.5, -0.2], "optB88-vdW": [-5.3, -2.1, 0.1], "RPBE": [-6.4, -3.0, -0.6], "range": [1.2, 1.0, 0.8], "range_without_RPBE": [0.6, 0.5, 0.4]}}, "backward": {"rev-vdW-DF2_zero_point_change_to_the_top_eV": -0.01, "rev-vdW-DF2_prefactor_over_the_top_at_300_°C_per_s": "1.2e+12", "log10_rate_constant_per_s": {"rev-vdW-DF2": [3.2, 4.7, 5.8], "r²SCAN+rVV10": [1.8, 3.6, 4.9], "optB88-vdW": [2.9, 4.5, 5.6], "RPBE": [3.9, 5.3, 6.3], "range": [2.1, 1.7, 1.4], "range_without_RPBE": [1.4, 1.1, 0.9]}}}, "in_rev-vdW-DF2": {"apart": {"CH3C*": "C to 2 Ru and 1 Si", "CH3*": "C to 1 Ru", "C*": "C to 3 Ru and 2 Si"}, "along_the_path": {"before": {"eV_against_the_top_on_the_structures_mesh": -1.76, "parting_C1–C2_Å": 1.5, "bonded": "C to 2 Ru and 1 Si"}, "top": {"eV_against_the_top_on_the_structures_mesh": 0.0, "parting_C1–C2_Å": 2.2, "bonded": "C to 2 Ru and 1 Si; C to 1 Ru"}, "after": {"eV_against_the_top_on_the_structures_mesh": -0.23, "parting_C1–C2_Å": 2.69, "bonded": "C to 2 Ru and 1 Si; C to 1 Ru"}}, "at_the_top": {"bonds_to_the_slab_Å": {"C1–Si(s)": [1.82], "C1–Ru(s)": [1.92, 1.99], "C2–Ru(s)": [2.28]}, "own_bonds_Å": {"C2–H3": 1.09, "C2–H4": 1.1, "C2–H5": 1.1}, "bader_charge_e": -1.15, "bader_charges_e": {"C1": -1.07, "C2": -0.17, "H3": 0.03, "H4": 0.03, "H5": 0.03}, "work_function_eV": {"clean": 5.14, "with_it": 4.91}, "d_band_centre_of_the_bonded_atoms_when_clean_eV": -1.33, "largest_move_of_a_slab_atom_Å": 0.42, "wavenumbers_cm-1": "243i 111 151 363 416 488 682 699 777 1138 1373 1392 2931 3009 3082", "structure_Å": "C1 0.00 0.00 0.87; C2 1.48 0.86 2.26; H3 1.88 -0.07 2.68; H4 2.17 1.71 2.40; H5 0.52 1.11 2.73; Si(s) -1.33 1.02 0.14; Ru(s) -0.04 -1.65 -0.10; Ru(s) 1.64 0.70 -0.01"}}, "run_times": ["a search for a fragment's poses with the learned potential PET-MAD (69 atoms): 122 s on 16 vCPUs (AMD EPYC).", "a search for a step's saddles with the learned potential PET-MAD (69 atoms): 608 s on 16 vCPUs (AMD EPYC).", "rev-vdW-DF2 search for a saddle and its ends in our DFT code, with the learned potential PET-MAD choosing the steps, 2 runs (69 atoms): 273 to 374 s each on 16 vCPUs (AMD EPYC).", "rev-vdW-DF2 relaxation of a slab in our DFT code (64 atoms): 22 s on 16 vCPUs (AMD EPYC).", "rev-vdW-DF2 single point on a slab in our DFT code, with a search for lower electronic states, 3 runs (64 to 69 atoms): 13 to 153 s each on 16 vCPUs (AMD EPYC).", "r²SCAN+rVV10 single point on a slab in our DFT code, with a search for lower electronic states, 2 runs (64 to 69 atoms): 57 to 103 s each on 16 vCPUs (AMD EPYC).", "optB88-vdW single point on a slab in our DFT code, with a search for lower electronic states, 2 runs (64 to 69 atoms): 25 to 30 s each on 16 vCPUs (AMD EPYC).", "RPBE single point on a slab in our DFT code, with a search for lower electronic states, 2 runs (64 to 69 atoms): 15 to 21 s each on 16 vCPUs (AMD EPYC).", "searches for saddles and their ends with a learned potential, and not DFT (69 atoms): 35 s on one shared H100.", "rev-vdW-DF2 force constants of an adsorbate by finite differences in our DFT code (69 atoms): 223 s on 16 vCPUs (AMD EPYC)."]}